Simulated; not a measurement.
{"formula": "Mo3CoB3", "space_group": "Cmcm", "property": "plasma frequency and Fermi velocity", "method": {"name": "r²SCAN", "program": "The DFT code and BoltzTraP2 26.3.1", "known_error": "In our tests on 28 metals, its plasma frequencies missed the measured ones by 13% in the median and were mostly too high, most of all in the magnets Fe and FeSn, at 1.7 and 2.6 times the measured."}, "notes": ["BoltzTraP2 interpolated the bands from 1831 irreducible k-points. The sums over the Fermi surface are at 300 K, without spin–orbit coupling. The plasma frequency is Drude's, unscreened. All electrons are taken to have one mean free path λ, which isn't calculated. Correlations that make electrons heavier are left out."], "caution": "Some of these results are doubtful; see the notes after them.", "values": {"plasma_frequency_eV": 3.05, "rms_fermi_velocity_1e5_m_per_s": 2.75, "resistivity_times_mean_free_path_1e-16_ohm_m2": 16.3, "lowest_plasma_frequency_eV": 2.71, "highest_plasma_frequency_eV": 3.29, "resistivity_times_mean_free_path_along_best_axis_1e-16_ohm_m2": 14.2, "resistivity_times_mean_free_path_along_worst_axis_1e-16_ohm_m2": 22.1}, "structure": {"cell": {"a": 3.152, "b": 8.423, "c": 10.732}, "sites": [["Mo", "4c", 0, 0.0005, 0.25], ["Mo", "8f", 0, 0.2879, 0.107], ["Co", "4a", 0, 0, 0], ["B", "4c", 0, 0.7063, 0.25], ["B", "8f", 0, 0.4147, 0.6027]], "relaxed_in": "r²SCAN", "starting_structure": "a calculated one from the Materials Project"}, "ground_state": {"method": "r²SCAN", "program": "dft", "energy_above_hull_meV_per_atom": 0, "magnetic_order": "none"}, "notes_on_the_results": {"notes": ["The plasma frequency is 3.29 eV along c, 3.13 along a and 2.71 along b, with a root mean square of 3.05.", "The resistivity times λ is 14.2 × 10⁻¹⁶ Ω m² along c, 14.7 along a and 22.1 along b, with a harmonic mean of 16.3.", "These figures aren't quite converged: between the two densest k-meshes that were used, the lowest, the middle and the highest plasma frequency differ by 0.03, 0.03 and 0.23 eV, and their root mean square by 3%.", "A check of the slopes at some points suggests that the interpolation makes the plasma frequency about 3% too high."]}, "run_times": {"this_property": ["r²SCAN single point with band energies, 8 runs (14 atoms, 300 k-points): from 13 s (bands at 96 k-points) to 52 s (bands at 916 k-points) on 16 vCPUs, summing to 3.2 min.", "BoltzTraP2, band interpolation and Boltzmann transport, 4 runs (14 atoms): from 3 s (10 bands, 96 irreducible k-points) to 22 s (12 bands, 1,831 irreducible k-points) on 4 vCPUs (AMD EPYC), summing to 32 s.", "Together these used 53 vCPU-minutes."]}}